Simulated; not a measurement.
{"formula": "CrF5", "space_group": "Pbcm", "property": "electric field gradients and quadrupole couplings", "method": {"name": "r²SCAN+U+rVV10 (U = 1 eV on Cr)", "program": "dft", "known_error": "In our tests on 74 crystals, none a known magnet or with a U, 83 quadrupole couplings lay typically 10% from the measured ones, but small ones can be far off, and in four salts with nearly degenerate d orbitals Fe's Mössbauer splittings were mostly 1.6 to 3 times too large."}, "notes": ["The gradients are for atoms at rest. Vzz is the tensor's principal value of largest size. A coupling is the size of eQVzz/h, for the isotope's tabulated quadrupole moment Q (Stone, IAEA, INDC(NDS)-0833, 2021). A site's number counts its element's sites in the structure's order.", "The gradients are those of the magnetic state, whose order, uneven filling of the orbitals or slight distortion can give a site a gradient or an asymmetry that the structure's symmetry forbids. Where it makes a site's atoms differ, the largest is given. An NQR line leaves out the hyperfine field of that order, which would split it.", "The remaining notes are on the crystal's structure and ground state.", "In our tests on five chlorides and bromides, the gap in r²SCAN with a U was up to 1.5 eV too narrow. We have tested no fluoride, whose gap may be several eV too narrow.", "r²SCAN+U+rVV10 can choose the wrong magnetic order, or give one to a crystal that really has none."], "caution": "Some of these results are doubtful; see the notes after them.", "structure": {"cell": {"a": 7.473, "b": 7.51, "c": 5.499}, "sites": [["Cr", "4d", 0.2409, 0.0886, 0.25], ["F", "4c", 0.1511, 0.25, 0], ["F", "4d", 0.0243, 0.0217, 0.25], ["F", "4d", 0.4196, 0.2277, 0.25], ["F", "8e", 0.3141, 0.5506, 0.5253]], "relaxed_in": "r²SCAN+U+rVV10 (U = 1 eV on Cr)", "starting_structure": "a calculated one from the Materials Project"}, "values": {"sites": {"Cr": {"Vzz_1e21_V_per_m2": 4.88, "asymmetry": 0.38, "Vzz_axis": "towards a neighbouring F", "isotope": "53Cr", "quadrupole_coupling_size_MHz": 17.7, "highest_NQR_line_MHz": 9.05}, "F1": {"Vzz_1e21_V_per_m2": 14.4, "asymmetry": 0.24}, "F2": {"Vzz_1e21_V_per_m2": 9.46, "asymmetry": 0.27}, "F3": {"Vzz_1e21_V_per_m2": 9.51, "asymmetry": 0.32}, "F4": {"Vzz_1e21_V_per_m2": -11.9, "asymmetry": 0.91}}}, "ground_state": {"method": "r²SCAN+U+rVV10", "program": "dft", "energy_above_hull_meV_per_atom": 0, "magnetic_order": "antiferromagnetic"}, "notes_on_the_results": {"notes": ["By Löwdin's projections, Cr's d orbitals hold 3.93 electrons, and dxy + dx²−y² − (dxz + dyz)/2 − dz² is +0.45, with z along the axis of Vzz. These counts move charge from anions to cations, so they compare only between sites with like neighbours, and to about 0.03 electron. A positive imbalance makes Vzz more positive, but uneven p orbitals, which aren't counted, often outweigh it.", "Where the asymmetry is near 1, Vzz's sign and axis say little.", "The remaining notes are on the crystal's structure and ground state.", "The electrons with a U may settle in several states, and this is the lowest that a search found in this cell."]}, "run_times": {"this_property": ["r²SCAN+U+rVV10 single point with electric field gradients (24 atoms, 128 k-points, spin-polarised): 42 s on 16 vCPUs (AMD EPYC).", "r²SCAN+U+rVV10 single point (24 atoms, 128 k-points, spin-polarised): 48 s on 16 vCPUs (AMD EPYC).", "Together these used 24 vCPU-minutes."]}}